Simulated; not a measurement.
{"material": "amorphous Al₄₄Hf₂₈La₂₂Zr₆ oxynitride with 43% N", "family": "amorphous high-κ oxides", "design": {"base": "Al", "second": "La", "second_percent": 22, "third": "Zr", "third_percent": 6, "fourth": "Hf", "fourth_percent": 28, "nitrogen": 43}, "nominal_atomic_percent": {"Al": 18.53, "Hf": 11.79, "La": 9.27, "N": 24.89, "O": 32.99, "Zr": 2.53}, "method": "One cell of this glass, which learned potentials quenched from the melt and DFT then relaxed. One cell's values scatter about the glass's. Springs kept the hot anions from pairing. So fast a quench leaves more disorder than a real glass has, and the composition may really crystallise or unmix. VASP then calculated the cells in r²SCAN+rVV10 at one k-point, without spin. A cell counts as relaxed if no force is over 0.15 eV/Å. A learned potential proposes how the ions follow a strain or a field, and directions in which it slides are pinned. That can leave one cell's modulus a fifth too high. The moduli are Voigt's averages, an upper bound. Neighbours are counted within 1.32 times the cation's usual distance to its three nearest anions, and their means are over the cations. The mean bond length averages each kind of bond's median. The formation energy is from the elements' crystals and molecules, whose runs had their own cutoff and k-meshes, with no correction. The electrons' responses are plain r²SCAN's. The spectrum is of independent electrons on a finer mesh, with the empty bands raised by HSE06's shift. Tauc's line is fitted where α is 30,000 to 200,000 per cm, and no gap is given where it ends well below the cells' lowest transitions. The index is at 633 nm, from ε∞ in a finite field, with that spectrum's dispersion.", "check_against_measurements": {"summary": "Against measurements on dense films and bulk glasses of oxides and oxynitrides, this method's mean error, and its root-mean-square error in a change, were: density 1% low and 5% (45 cases); Young's modulus 18% low and 21% (29 cases); index 1% high and 3% (34 cases); dielectric constant κ 3% low and 37% (76 cases); Tauc gap 13% low and 23% (31 cases, and 1 with no value). Over amorphous materials of all sorts, they were 1% high and 2% for 50 bond lengths, and 1% high and 13% for 53 coordination numbers. No formation energy or thermal conductivity was compared.", "properties": {"density": {"bar": "met", "least_change_taken_as_resolved": "12%"}, "Young's modulus": {"bar": "missed, with an error in a change of 21% (23% among films), against a bar of 11% and 64% for predicting no change", "least_change_taken_as_resolved": "26%"}, "refractive index": {"bar": "missed, with an error in a change of 4.1% among films, against a bar of 3.5% and 19% for predicting no change", "least_change_taken_as_resolved": "7%"}, "dielectric constant κ": {"bar": "missed, with an error in a change of 37% (45% among films), against a bar of 15% and 90% for predicting no change", "least_change_taken_as_resolved": "57%"}, "Tauc gap": {"bar": "missed, with an error in a change of 23%, against a bar of 9% and 39% for predicting no change", "least_change_taken_as_resolved": "26%"}, "mean bond length": {"bar": "missed, with an error in a change of 2.7% among films, against a bar of 2% and 22% for predicting no change", "least_change_taken_as_resolved": "4%"}, "mean coordination number": {"bar": "missed, with an error in a change of 13% (15% among films), against a bar of 10% and 69% for predicting no change", "least_change_taken_as_resolved": "17%"}}}, "atoms_in_the_cell": {"Al": 19, "Hf": 12, "La": 9, "N": 26, "O": 33, "Zr": 3}, "density_g_per_cm3": 6.185, "youngs_modulus_gpa": 144.832, "mean_coordination": 5.14, "mean_bond_length_angstrom": 2.127, "formation_energy_ev_per_atom": -2.594, "static_dielectric_constant": 16.86, "refractive_index": 2.202, "tauc_gap_ev": 3.664, "bulk_modulus_gpa": 134.855, "shear_modulus_gpa": 54.819, "electronic_dielectric_constant": 4.615, "hse06_gap_between_levels_at_gamma_ev": 3.524, "failures": [], "structure_from_the_learned_potential": {"cubic_cell_side_angstrom": 11.149, "positions_angstrom": {"Al": [[10.757, 6.651, 7.031], [3.755, 4.289, 10.007], [0.798, 4.723, 9.489], [0.411, 1.404, 8.656], [2.036, 1.885, 10.739], [3.33, 10.569, 0.328], [8.156, 5.743, 4.897], [2.652, 6.759, 6.379], [6.519, 3.308, 1.65], [3.566, 11.039, 5.273], [7.561, 6.543, 7.265], [7.021, 8.904, 9.135], [0.374, 10.328, 10.438], [6.679, 6.525, 10.07], [10.692, 9.593, 7.677], [5.24, 6.087, 1.19], [0.351, 0.947, 1.668], [4.805, 1.96, 0.355], [10.256, 3.331, 10.92]], "Hf": [[0.849, 5.016, 4.488], [8.816, 10.328, 4.605], [7.113, 3.488, 9.227], [8.582, 0.35, 7.704], [7.417, 7.998, 2.162], [1.003, 8.743, 4.743], [3.677, 7.371, 9.886], [3.489, 8.268, 2.815], [3.204, 3.084, 6.748], [10.94, 8.843, 1.85], [10.069, 7.271, 10.306], [9.813, 2.93, 3.433]], "La": [[5.725, 8.926, 5.825], [4.849, 5.314, 4.4], [1.634, 5.63, 1.257], [5.423, 0.671, 8.435], [0.378, 0.986, 5.522], [6.761, 1.949, 5.171], [3.029, 2.239, 2.902], [8.582, 0.323, 0.028], [9.489, 3.816, 7.004]], "N": [[9.137, 6.195, 6.362], [5.576, 7.988, 9.782], [10.354, 10.833, 9.103], [0.887, 6.856, 5.686], [4.112, 10.539, 6.959], [0.604, 2.841, 9.92], [10.664, 10.682, 0.909], [4.187, 9.883, 1.806], [10.553, 9.563, 3.771], [2.363, 5.503, 9.975], [8.94, 1.165, 4.157], [11.022, 3.434, 5.167], [10.539, 5.261, 10.889], [7.336, 10.709, 9.205], [7.289, 2.244, 7.634], [5.582, 1.72, 2.067], [2.098, 0.73, 1.061], [9.511, 10.177, 6.452], [8.157, 6.544, 3.308], [9.424, 7.654, 1.174], [3.153, 7.69, 7.863], [1.466, 7.866, 2.691], [1.113, 9.804, 6.671], [3.355, 3.05, 0.163], [10.79, 4.945, 2.837], [7.354, 5.396, 8.71]], "O": [[7.117, 9.356, 3.82], [1.674, 1.994, 7.457], [8.216, 7.76, 9.835], [2.736, 9.78, 4.301], [3.608, 6.929, 1.047], [6.258, 2.875, 10.999], [10.627, 7.91, 8.293], [0.416, 8.537, 10.833], [2.793, 4.953, 6.197], [6.566, 6.192, 5.753], [2.96, 9.304, 10.218], [4.528, 0.475, 10.627], [8.83, 2.85, 10.016], [6.974, 6.425, 0.726], [4.255, 3.298, 8.501], [8.192, 3.706, 1.995], [0.046, 5.2, 7.992], [5.378, 4.576, 2.136], [4.755, 3.183, 5.425], [10.223, 1.671, 7.448], [5.094, 0.019, 4.395], [10.307, 2.292, 1.23], [0.584, 1.698, 3.24], [7.321, 10.008, 1.342], [7.057, 11.033, 6.257], [5.061, 5.454, 10.512], [5.434, 7.297, 2.693], [2.777, 1.465, 5.168], [2.48, 4.54, 3.348], [1.668, 0.345, 9.601], [8.248, 3.932, 4.775], [7.107, 8.247, 7.459], [3.669, 7.315, 4.906]], "Zr": [[5.801, 10.821, 2.5], [2.626, 9.66, 8.023], [9.176, 5.599, 1.823]]}}, "structure_relaxed_by_dft": {"cubic_cell_side_angstrom": 11.083, "positions_angstrom": {"Al": [[10.686, 6.616, 7.001], [3.743, 4.25, 9.946], [0.774, 4.667, 9.44], [0.403, 1.378, 8.629], [2.025, 1.867, 10.697], [3.306, 10.501, 0.34], [8.105, 5.736, 4.845], [2.635, 6.733, 6.362], [6.504, 3.29, 1.624], [3.521, 10.969, 5.249], [7.508, 6.536, 7.215], [6.976, 8.864, 9.108], [0.373, 10.246, 10.381], [6.638, 6.475, 10.005], [10.659, 9.545, 7.62], [5.207, 6.03, 1.188], [0.353, 0.937, 1.679], [4.781, 1.947, 0.364], [10.152, 3.307, 10.858]], "Hf": [[0.865, 4.994, 4.483], [8.724, 10.259, 4.575], [6.98, 3.474, 9.122], [8.533, 0.354, 7.642], [7.362, 7.953, 2.101], [0.99, 8.681, 4.703], [3.649, 7.315, 9.856], [3.467, 8.197, 2.799], [3.186, 3.063, 6.716], [10.864, 8.786, 1.827], [10.021, 7.204, 10.215], [9.767, 2.914, 3.389]], "La": [[5.662, 8.849, 5.779], [4.809, 5.276, 4.376], [1.64, 5.52, 1.25], [5.379, 0.675, 8.385], [0.353, 0.979, 5.503], [6.717, 1.934, 5.102], [3.063, 2.198, 2.924], [8.536, 0.375, 0.042], [9.389, 3.799, 6.97]], "N": [[9.076, 6.182, 6.315], [5.546, 7.954, 9.783], [10.324, 10.78, 9.031], [0.877, 6.822, 5.679], [4.109, 10.462, 6.916], [0.582, 2.806, 9.894], [10.602, 10.628, 0.894], [4.177, 9.809, 1.792], [10.471, 9.483, 3.742], [2.35, 5.445, 9.881], [8.865, 1.146, 4.084], [10.953, 3.429, 5.153], [10.464, 5.213, 10.845], [7.309, 10.669, 9.158], [7.245, 2.213, 7.546], [5.595, 1.702, 2.053], [2.106, 0.729, 1.097], [9.527, 10.161, 6.381], [8.171, 6.577, 3.286], [9.352, 7.617, 1.117], [3.159, 7.661, 7.832], [1.449, 7.786, 2.674], [1.154, 9.758, 6.627], [3.329, 3.042, 0.188], [10.753, 4.904, 2.817], [7.266, 5.363, 8.618]], "O": [[7.014, 9.31, 3.768], [1.682, 1.992, 7.471], [8.163, 7.679, 9.743], [2.718, 9.729, 4.257], [3.576, 6.865, 1.044], [6.213, 2.866, 10.925], [10.568, 7.883, 8.237], [0.427, 8.461, 10.768], [2.781, 4.93, 6.172], [6.513, 6.197, 5.7], [2.928, 9.221, 10.201], [4.491, 0.476, 10.563], [8.729, 2.86, 9.927], [6.946, 6.339, 0.72], [4.318, 3.27, 8.459], [8.174, 3.677, 1.955], [11.081, 5.179, 7.976], [5.35, 4.524, 2.141], [4.705, 3.145, 5.362], [10.161, 1.683, 7.418], [5.023, 0.087, 4.348], [10.241, 2.268, 1.225], [0.567, 1.702, 3.239], [7.318, 9.962, 1.315], [7.066, 10.934, 6.151], [5.029, 5.422, 10.452], [5.397, 7.22, 2.669], [2.735, 1.46, 5.188], [2.498, 4.491, 3.337], [1.68, 0.328, 9.578], [8.168, 3.928, 4.712], [7.046, 8.23, 7.423], [3.628, 7.283, 4.875]], "Zr": [[5.78, 10.749, 2.485], [2.62, 9.625, 8.015], [9.139, 5.571, 1.797]]}}, "run_times": ["melt and quench on the learned potential PET-MAD-S 1.6 (with VASP's single points, to correct its pressure), 6 runs (97 to 102 atoms): 4,643 to 4,968 s each on 4 vCPUs (Intel Xeon).", "r²SCAN+rVV10 relaxation in VASP, 6 runs (97 to 102 atoms): 280 to 1,202 s each on 16 vCPUs (AMD EPYC, Intel Xeon).", "r²SCAN response to a field in VASP, 4 runs (100 to 102 atoms): 1,619 to 2,614 s each on 16 vCPUs (AMD EPYC, Intel Xeon).", "r²SCAN+rVV10 force constants in VASP, 4 runs (100 to 102 atoms): 665 to 1,990 s each on 16 vCPUs (AMD EPYC, Intel Xeon).", "r²SCAN+rVV10 elastic constants in VASP, 6 runs (97 to 102 atoms): 1,460 to 2,366 s each on 16 vCPUs (AMD EPYC, Intel Xeon).", "HSE06 levels in VASP, 4 runs (100 to 102 atoms): 276 to 429 s each on 16 vCPUs (AMD EPYC, Intel Xeon).", "r²SCAN optical spectrum in VASP, 4 runs (100 to 102 atoms): 751 to 1,118 s each on 16 vCPUs (AMD EPYC, Intel Xeon)."]}